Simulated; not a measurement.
{"formula": "VS2Cl2", "space_group": "C2/m", "property": "magnetic ground state among collinear orders", "method": {"name": "r²SCAN+rVV10", "program": "dft", "known_error": "On insulators without a U in our tests, it told rightly whether a magnet has a net moment or is an antiferromagnet in 124 of 135, missed measured ordered moments by 0.4 μB on average, and gave an order to 9 of 22 that really have none. Its competing phases and elements may have used any of our builds. Put on one zero, their energies agreed within 0.13 meV per atom in nine of ten, but about one magnetic run in fifty ended in another state."}, "notes": ["The moments are spins alone, and a site's is that within a sphere whose radius is about 0.4 of its atom's shortest bond.", "Without a U, the gap in r²SCAN+rVV10 of a compound with moments on an open d shell can be several times too narrow."], "caution": "Some of these results are doubtful; see the notes after them.", "values": {"magnetic_order": "antiferromagnetic", "kind_of_order_is_decided_in_this_method": true, "net_moment_μB_per_formula_unit": 0.0, "site_moments_μB": {"V": [1.1, -1.1]}, "list_of_orders": [{"order": "the ground state's order (spins opposed in all of the V–V pairs at 3.23 Å, none at 3.88 Å and all at 6.52 Å)", "energy_meV_per_magnetic_atom": -24}, {"order": "spins opposed in all of the V–V pairs at 3.23 Å, none at 3.88 Å and none at 6.52 Å", "energy_meV_per_magnetic_atom": -24}, {"order": "spins opposed in all of the V–V pairs at 3.23 Å, all at 3.88 Å and all at 6.52 Å", "energy_meV_per_magnetic_atom": -23}, {"order": "spins opposed in all of the V–V pairs at 3.23 Å, all at 3.88 Å and none at 6.52 Å", "energy_meV_per_magnetic_atom": -23}, {"order": "parallel spins", "energy_meV_per_magnetic_atom": 0}]}, "structure": {"cell": {"a": 6.129, "b": 11.048, "c": 6.548, "beta": 112.01}, "sites": [["V", "4g", 0, 0.1394, 0], ["S", "4i", 0.1368, 0, 0.3103], ["S", "4i", 0.327, 0, 0.1236], ["Cl", "8j", 0.2229, 0.2116, 0.7694]], "relaxed_in": "r²SCAN+rVV10", "starting_structure": "a calculated one from the Alexandria database"}, "ground_state": {"method": "r²SCAN+rVV10", "program": "dft", "energy_above_hull_meV_per_atom": 39}, "notes_on_the_results": {"notes": ["By their coarse meshes of k-points, the list's energies can be several meV off.", "Spins are opposed in all of the V–V pairs at 3.08 Å and in none at 3.92 Å.", "This is the lowest state found from 18 collinear starts. The list's distances and energies, per V, are from rougher runs with fewer k-points, on the structure relaxed from parallel spins. With the two compared states relaxed and with the full k-points, this state lies 44 meV per V below parallel spins. The list leaves out further states, from −23 up."]}}